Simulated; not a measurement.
{"formula": "Cr2Ru3Rh4", "space_group": "P-1", "property": "Mössbauer parameters", "of": {"nucleus": "99Ru"}, "method": {"name": "r²SCAN", "program": "dft", "known_error": "In our tests its isomer shifts missed 11 measured ones by 0.06 mm/s on average, of a range of 1.9."}, "notes": ["The parameters are for atoms at rest. Velocities are for the γ ray of 89.4 keV. The coupling is eQVzz, for the excited level's tabulated quadrupole moment Q of +231 mb (Stone, IAEA, INDC(NDS)-0833, 2021). A site's number counts its element's sites in the structure's order.", "The hyperfine field rests on the calculated magnetic order, leaves out its orbital and dipolar parts, which can be as large, and isn't given as a value. In our tests on two oxides, with parallel spins, it was 0.9 and 2.9 times the measured one.", "The isomer shift is against Ru metal, from the density at the nucleus by a straight line that is fitted to the measured shifts of 11 sites. Four of those are complex ions, which we calculated in salts of our own choice. We haven't compared this nucleus's calculated couplings with measured ones.", "The gradients are those of the magnetic state, whose order, uneven filling of the orbitals or slight distortion can give a site a gradient or an asymmetry that the structure's symmetry forbids.", "The remaining notes are on the crystal's structure and ground state.", "r²SCAN puts the magnetic metals Cr, Fe and Co too low in energy beside many of their compounds, so one that has been made can seem unstable, most of all where that element is among its competing phases.", "r²SCAN can give a metal moments that are too large, or that the real one lacks, and can choose the wrong order."], "values": {"sites": {"Ru1": {"isomer_shift_mm_per_s": -0.02, "quadrupole_coupling_mm_per_s": -0.13, "Vzz_1e21_V_per_m2": -1.64, "asymmetry": 0.62, "Vzz_axis": "at 36° to its shortest bond (to Cr)", "contact_hyperfine_field_T": null}, "Ru2": {"isomer_shift_mm_per_s": 0.02, "quadrupole_coupling_mm_per_s": 0.08, "Vzz_1e21_V_per_m2": 1.06, "asymmetry": 0.41, "Vzz_axis": "at 78° to its shortest bond (to Ru)", "contact_hyperfine_field_T": null}, "Ru3": {"isomer_shift_mm_per_s": -0.05, "quadrupole_coupling_mm_per_s": -0.14, "Vzz_1e21_V_per_m2": -1.77, "asymmetry": 0.15, "Vzz_axis": "towards a neighbouring Cr", "contact_hyperfine_field_T": null}}, "mean_isomer_shift_mm_per_s": -0.01}, "structure": {"cell": {"a": 4.651, "b": 6.881, "c": 8.332, "alpha": 71.53, "beta": 73.99, "gamma": 89.79}, "sites": [["Cr", "2i", 0.1713, 0.2545, 0.4981], ["Cr", "2i", 0.2755, 0.0267, 0.2797], ["Ru", "2i", 0.0544, 0.4778, 0.7204], ["Ru", "2i", 0.2694, 0.8624, 0.611], ["Ru", "2i", 0.3879, 0.8054, 0.0549], ["Rh", "2i", 0.0571, 0.2995, 0.0574], ["Rh", "2i", 0.1659, 0.0868, 0.8266], ["Rh", "2i", 0.3853, 0.6411, 0.3889], ["Rh", "2i", 0.4968, 0.4114, 0.1709]], "relaxed_in": "r²SCAN", "starting_structure": "a calculated one from the Alexandria database"}, "ground_state": {"method": "r²SCAN", "program": "dft", "energy_above_hull_meV_per_atom": 70, "magnetic_order": "antiferromagnetic"}, "notes_on_the_results": {"notes": ["At Ru1 the calculation gives a contact hyperfine field of size 0.5 T.", "At Ru2 the calculation gives a contact hyperfine field of size 1.0 T.", "At Ru3 the calculation gives a contact hyperfine field of size 0.4 T.", "By Löwdin's projections, Ru1's d orbitals hold 7.21 electrons, and dxy + dx²−y² − (dxz + dyz)/2 − dz² is −0.02, with z along the axis of Vzz; Ru2's d orbitals hold 7.26 electrons, and dxy + dx²−y² − (dxz + dyz)/2 − dz² is +0.06, with z along the axis of Vzz; Ru3's d orbitals hold 7.22 electrons, and dxy + dx²−y² − (dxz + dyz)/2 − dz² is −0.05, with z along the axis of Vzz. These counts move charge from anions to cations, so they compare only between sites with like neighbours, and to about 0.03 electron. A positive imbalance makes Vzz more positive, but uneven p orbitals, which aren't counted, often outweigh it."]}, "run_times": {"this_property": ["r²SCAN single point with electric field gradients, 2 runs (36 atoms, spin-polarised): 9.4 min (120 k-points) and 24 min (240 k-points) on 16 vCPUs (Intel Xeon).", "r²SCAN single point (36 atoms, 216 k-points, spin-polarised): 20 min on 16 vCPUs (Intel Xeon).", "Together these used 14 vCPU-hours."]}}